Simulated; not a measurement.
{"formula": "La2MgZrO6", "space_group": "R-3", "property": "relaxed structure and formation energy", "method": {"name": "r²SCAN", "program": "dft", "known_error": "On oxides and halides in our tests, it missed measured formation enthalpies by 0.07 eV per atom and volumes by 1% on average. Its competing phases and elements may have used any of our builds. Put on one zero, their energies agreed within 0.13 meV per atom in nine of ten, but about one magnetic run in fifty ended in another state."}, "notes": ["A learned potential took the relaxation's first steps, and DFT finished it. No distortion of lower symmetry was looked for, except any that an order of spins or orbitals brings, so the crystal may be unstable against one.", "The hull is built from a list of measured and predicted phases of these elements, in the same method. Most of those were relaxed by a learned potential and then loosely by DFT, which in a few left the potential's cell as it was.", "In our tests the cohesive energies of 22 transition metals missed by 0.4 eV per atom on average, and a compound carries its elements' errors in proportion.", "Through its 9 O, La shares faces with 1 Mg and 1 Zr, edges with 6 La, 3 Mg and 3 Zr, and corners with 6 La. Through its 6 O, Mg shares faces with 2 La, edges with 6 La, and corners with 6 Zr. Through its 6 O, Zr shares faces with 2 La, edges with 6 La, and corners with 6 Mg.", "The gap in r²SCAN is typically 20 to 30% too narrow, by our tests."], "values": {"formation_energy_eV_per_atom": -3.582, "energy_above_hull_meV_per_atom": 24, "cohesive_energy_eV_per_atom": 6.81, "band_gap_eV": 4.76, "gap_is_direct": false, "least_direct_gap_eV": 4.86, "density_g_per_cm3": 6.16, "volume_Å3_per_atom": 13.18, "magnetic_order": "none", "dimensions_of_bonding": 3, "is_polar": false, "nearest_neighbours_Å": {"Mg–O": 2.08, "Zr–O": 2.08, "La–O": 2.37}, "neighbours": {"La": "9 O (3 at 2.37, 3 at 2.84 and 3 at 2.92 Å) [3 more O at 3.38 Å]", "Mg": "6 O at 2.08 Å [MgO₆ octahedron]", "Zr": "6 O at 2.08 Å [ZrO₆ octahedron]", "O": "1 Mg at 2.08 Å, 1 Zr at 2.08 Å and 3 La (1 at 2.37, 1 at 2.84 and 1 at 2.92 Å)"}, "shortest_distances_of_other_pairs_Å": {"La–Mg": 3.41, "La–Zr": 3.49, "La–La": 4.0}, "lowest_mixture_of_other_formulas": [{"formula": "La2Zr2O7", "space_group": "Fd-3m", "share_of_atoms": 0.55, "formation_energy_eV_per_atom": -3.801, "structure_is_from": "the Materials Project"}, {"formula": "La2O3", "space_group": "P-3m1", "share_of_atoms": 0.25, "formation_energy_eV_per_atom": -3.683, "structure_is_from": "the Materials Project"}, {"formula": "MgO", "space_group": "Fm-3m", "share_of_atoms": 0.2, "formation_energy_eV_per_atom": -2.973, "structure_is_from": "the Materials Project"}], "energy_above_that_mixture_meV_per_atom": 24}, "structure": {"cell": {"a": 5.752, "c": 13.805}, "sites": [["La", "6c", 0, 0, 0.2471], ["Mg", "3a", 0, 0, 0], ["Zr", "3b", 0, 0, 0.5], ["O", "18f", 0.0011, 0.4125, 0.7503]], "relaxed_in": "r²SCAN", "before_relaxation": {"source": "a calculated one from the Alexandria database", "space_group": "R-3", "cell": {"a": 5.803, "c": 13.934}, "sites": [["La", "6c", 0, 0, 0.2458], ["Mg", "3a", 0, 0, 0], ["Zr", "3b", 0, 0, 0.5], ["O", "18f", 0.002, 0.4079, 0.7506]]}}, "notes_on_the_results": {"notes": ["The formation energy is relative to double hcp La, hcp Mg, ω-Zr (lower in r²SCAN than its usual form) and O₂ molecules.", "Another structure of this formula, one from Alexandria in space group P2_1/c, lies 20 meV per atom below the crystal. That structure has a formation energy of −3.602 eV per atom and 13.3 Å³ per atom, and is listed with 20 atoms in its primitive cell. On its own mesh of k-points, that structure's gap is 4.8 eV in r²SCAN.", "No moments survive from a start with parallel spins.", "The band gap is indirect, from Γ to the zone-boundary point k = (0.5, 0, 0.5). The least direct gap lies at Γ. Here k is in the reciprocal axes of the conventional cell."]}, "run_times": {"relaxation_and_ground_state": ["The learned potential PET-MAD, first guess at the structure, which DFT may not use (10 atoms): 12 s on 4 vCPUs (AMD EPYC).", "r²SCAN single point, 2 runs (10 atoms): 8 s (4×4×4 k-mesh, spin-polarised) and 11 s (7×7×7 k-mesh) on 4 vCPUs (AMD EPYC).", "r²SCAN relaxation (10 atoms, 4×4×4 k-mesh, 5 steps): 9 s on 4 vCPUs (AMD EPYC).", "r²SCAN single point with band energies, 3 runs (10 atoms, 4×4×4 k-mesh): from 7 s (bands at 19 k-points) to 11 s (bands at 89 k-points) on 4 vCPUs (AMD EPYC), summing to 27 s.", "Together these used 4.5 vCPU-minutes."]}}